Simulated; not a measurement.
{"step": "cyclo[CH2CHCHCHCHCH]* → C6H6* + H*", "abbreviations": {"C6H6": "benzene, C6H6"}, "face": "Mo(111)", "about": "Part of a network of reactions for the thermal atomic layer deposition of Mo on itself. The slab was cut from the crystal at rev-vdW-DF2's lattice (a = 3.149 Å), and is 9.7 Å thick, with its lowest 50% of atoms held. In rev-vdW-DF2 its surface energy is 8% above that of the lowest face that was tried, (110). In rev-vdW-DF2's tests of this slab with Cl, CO and an adatom, a finer k-mesh than the energies' moved an energy of adsorption by up to 0.03 eV (1.5%), a wider cell (where the site was the same) by 0.010 eV (0.6%), and more held layers by 0.06 eV (3.7%), where the percentages are of those energies' mean size.", "method": "Plane-wave PAW DFT in our DFT code. rev-vdW-DF2 made the structures and vibrations, from starts that learned potentials proposed, and r²SCAN+rVV10, optB88-vdW and RPBE are single points on those structures. optB88-vdW is close kin to rev-vdW-DF2, so their agreement shows little, and RPBE has no dispersion, so it binds large fragments too weakly. A star marks what is adsorbed. Each fragment is alone in its cell on a clean face, where a film that grows is crowded and rough. Energies are electronic, with no zero-point energy unless they say so. The slab is Mo84, with its lowest 42 atoms held, in a cell of 1.20 nm² by 27.5 Å, with a dipole correction. Its k-mesh is 2×2 shifted for structures and 3×3 shifted for energies, which are extrapolated from a Gaussian smearing of 0.2 eV. Each energy had a search for lower electronic states. rev-vdW-DF2's also tested for a magnet, and the other methods have spin only where it found one. Wavenumbers are with the slab held still, so by the reduced mass the stretch of a bond to one of its atoms is too low, by up to about half where that atom is much the lighter. Reactants and products are each at their lowest found, and apart, from runs that aren't among those timed here. Atoms count as bonded within 1.22 times the sum of their covalent radii plus 0.1 Å, and hollows of different stacking aren't told apart.", "search": "The learned potential PET-MAD began 18 scans and 40 guesses with the bonds half made, and refined the lowest, which it also tried at 24 other places. Another learned potential climbed from 32 copies of the lowest tops. DFT tried 3 of the lowest paths, and a lower one may exist. Moves between sites and conformers are taken to be faster than the step. One calculator jumped between all these structures, which is the likely cause of any warning on its trajectory's energy.", "known_errors": ["Against 15 barriers of small molecules on Ru, Rh, Ir and NiAl, derived from measurements (three are those of functionals that match molecular beams, one of them RPBE), the mean absolute error was 0.41 eV (46% of the mean size) in rev-vdW-DF2, 0.50 (55%) in r²SCAN+rVV10, 0.35 (39%) in optB88-vdW and 0.16 (18%) in RPBE. On average rev-vdW-DF2 put the 7 from the gas 0.56 eV (77%) too low, the 5 splittings on the surface 0.29 eV (31%) too low and the 3 recombinations 0.28 eV (22%) too high. In rev-vdW-DF2, 29 differences between them of over 0.2 eV (0.87 on average) were 58% off, and 86% had the right sign. So rev-vdW-DF2 missed our pass mark (0.2 eV and 25%, with differences under 50% off and 85% right in sign). RPBE met it. Trends between faces are barely tested. No measured case had a halogen, a precursor or a large ligand, or was on Mo or a silicide.", "A random 162 steps were searched again on PET-MAD alone, about three times as hard and from another seed. In rev-vdW-DF2 its top was over 0.1 eV lower (about 14% of a typical barrier) in 24, and that much higher in 11. Only 10 of the lower ones were converged saddles that lead to the products, and those were at most 0.5 eV lower.", "As a test of the program alone, VASP made r²SCAN+rVV10 single points on the same structures for 1099 steps of smaller fragments without spin. Its barriers differed from our DFT code's by a mean 0.004 eV (0.6% of their mean size), and by at most 0.03."], "outcome": "The top is a saddle that was converged on DFT's forces, with a negative curvature along its mode. DFT relaxations from its two sides gave the structures before and after it. Those could stop at 0.05 eV/Å, so either may be a shelf and no true minimum.", "top_above_the_reactants_eV": {"rev-vdW-DF2": 0.23, "r²SCAN+rVV10": 0.17, "optB88-vdW": 0.31, "RPBE": 0.32, "range": "0.15 eV, 58% of their mean size (0.14 eV without RPBE)"}, "reaction_energy_eV": {"rev-vdW-DF2": -0.6, "r²SCAN+rVV10": -0.73, "optB88-vdW": -0.53, "RPBE": -0.5, "range": "0.23 eV, 39% of their mean size (0.20 eV without RPBE)", "signs": "agree"}, "rates": {"about": "By transition-state theory, at kT/h over the highest in free energy of the top and the two sides, with no tunnelling, diffusion or count of equivalent paths. Where two fragments meet, a constant is per site, and is to be multiplied by both coverages. The adsorbate's atoms vibrate harmonically on a rigid slab, with imaginary modes and those under 50 cm⁻¹ raised to that, which understates the entropy of what is loosely bound.", "°C": [200, 300, 400], "forward": {"rev-vdW-DF2_zero_point_change_to_the_top_eV": -0.15, "rev-vdW-DF2_prefactor_over_the_top_at_300_°C_per_s": "5.6e+12", "log10_rate_constant_per_s": {"rev-vdW-DF2": [11.8, 12.0, 12.2], "r²SCAN+rVV10": [12.4, 12.6, 12.6], "optB88-vdW": [10.9, 11.3, 11.6], "RPBE": [10.8, 11.2, 11.5], "range": [1.6, 1.4, 1.1], "range_without_RPBE": [1.5, 1.3, 1.0]}}, "backward": {"rev-vdW-DF2_zero_point_change_to_the_top_eV": 0.03, "rev-vdW-DF2_prefactor_over_the_top_at_300_°C_per_s": "4.6e+12", "log10_rate_constant_per_s": {"rev-vdW-DF2": [3.5, 5.1, 6.2], "r²SCAN+rVV10": [2.8, 4.5, 5.7], "optB88-vdW": [3.4, 5.0, 6.1], "RPBE": [3.7, 5.2, 6.3], "range": [0.9, 0.7, 0.6], "range_without_RPBE": [0.7, 0.6, 0.5]}}}, "in_rev-vdW-DF2": {"apart": {"cyclo[CH2CHCHCHCHCH]*": "C to 2 Mo; H to 1 Mo; C to 1 Mo (×4)", "C6H6*": "C to 1 Mo (×6)", "H*": "H to 2 Mo"}, "along_the_path": {"before": {"eV_against_the_top_on_the_structures_mesh": -0.18, "parting_C7–H8_Å": 1.17, "bonded": "C to 1 Mo (×5); C to 2 Mo; H to 1 Mo"}, "top": {"eV_against_the_top_on_the_structures_mesh": 0.0, "parting_C7–H8_Å": 1.54, "bonded": "C to 1 Mo (×6); H to 2 Mo"}, "after": {"eV_against_the_top_on_the_structures_mesh": -0.72, "parting_C7–H8_Å": 2.74, "bonded": "C to 1 Mo (×6); H to 3 Mo"}}, "at_the_top": {"bonds_to_the_slab_Å": {"C1–Mo(s)": [2.33], "C3–Mo(s)": [2.33], "C5–Mo(s)": [2.31], "C7–Mo(s)": [2.47], "H8–Mo(s)": [1.86, 2.05], "C10–Mo(s)": [2.29], "C12–Mo(s)": [2.44]}, "own_bonds_Å": {"C1–C3": 1.44, "C3–C5": 1.48, "C5–C7": 1.46, "C7–C10": 1.49, "C1–C12": 1.44, "C10–C12": 1.45}, "bader_charge_e": -1.16, "bader_charges_e": {"C1": -0.19, "C3": -0.22, "C5": -0.22, "C7": -0.08, "C10": -0.21, "C12": -0.19}, "work_function_eV": {"clean": 4.27, "with_it": 3.74}, "d_band_centre_of_the_bonded_atoms_when_clean_eV": -0.12, "largest_move_of_a_slab_atom_Å": 0.13, "wavenumbers_cm-1": "833i 124 134 158 204 250 281 398 454 535 541 557 634 655 722 775 797 816 857 898 918 963 1085 1104 1139 1166 1262 1278 1322 1338 1369 1383 1465 2969 2975 2983 2995 3000 3028", "structure_Å": "C1 0.00 0.00 1.86; H2 -0.72 0.69 2.33; C3 1.38 0.43 1.78; H4 1.61 1.38 2.29; C5 2.46 -0.58 1.84; H6 3.33 -0.26 2.42; C7 2.11 -1.99 2.01; H8 2.83 -2.95 1.06; H9 2.65 -2.48 2.83; C10 0.68 -2.42 1.90; H11 0.44 -3.32 2.49; C12 -0.35 -1.40 1.89; H13 -1.31 -1.64 2.34; Mo(s) 0.23 1.41 0.01; Mo(s) 3.58 -1.56 0.08; Mo(s) 1.91 -3.49 -0.69; Mo(s) -0.55 -2.99 0.06"}}, "run_times": ["a search for a fragment's poses with the learned potential PET-MAD (97 atoms): 463 s on 16 vCPUs (AMD EPYC).", "a search for a step's saddles with the learned potential PET-MAD (97 atoms): 710 s on 16 vCPUs (AMD EPYC).", "rev-vdW-DF2 search for a saddle and its ends in our DFT code, with the learned potential PET-MAD choosing the steps (97 atoms): 1,609 s on 16 vCPUs (AMD EPYC).", "rev-vdW-DF2 relaxation of a slab in our DFT code (84 atoms): 71 s on 16 vCPUs (Intel Xeon).", "rev-vdW-DF2 single point on a slab in our DFT code, with a search for lower electronic states, 3 runs (84 to 97 atoms): 73 to 1,221 s each on 16 vCPUs (AMD EPYC, Intel Xeon).", "r²SCAN+rVV10 single point on a slab in our DFT code, with a search for lower electronic states, 2 runs (84 to 97 atoms): 220 to 512 s each on 16 vCPUs (AMD EPYC, Intel Xeon).", "optB88-vdW single point on a slab in our DFT code, with a search for lower electronic states, 2 runs (84 to 97 atoms): 70 to 336 s each on 16 vCPUs (AMD EPYC, Intel Xeon).", "RPBE single point on a slab in our DFT code, with a search for lower electronic states, 2 runs (84 to 97 atoms): 76 to 80 s each on 16 vCPUs (AMD EPYC).", "searches for saddles and their ends with a learned potential, and not DFT (97 atoms): 15 s on one shared H100.", "rev-vdW-DF2 force constants of an adsorbate by finite differences in our DFT code, 3 runs (97 atoms): 594 to 1,049 s each on 16 vCPUs (AMD EPYC, Intel Xeon)."]}